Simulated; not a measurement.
{"formula": "Ba2SrCaAu", "space_group": "P4/mmm", "property": "Mössbauer parameters", "of": {"nucleus": "197Au"}, "method": {"name": "r²SCAN", "program": "dft", "known_error": "Those of linear gold(I) were 11 to 38% too small, and those of square-planar gold(III) up to 1.9 mm/s off, most of all where the measured one is near zero."}, "notes": ["Spin–orbit coupling is left out, which can move the gradients at and beside Au. In our tests it moved some heavy elements' by next to nothing, and Bi's in Bi₂Se₃ by over half.", "The line was fitted to shifts from −1.47 to +2.45 mm/s, so one outside that range may be further off."], "values": {"sites": {"Au": {"isomer_shift_mm_per_s": null, "quadrupole_splitting_mm_per_s": -1.3, "Vzz_1e21_V_per_m2": -12.2, "asymmetry": 0, "Vzz_axis": "along c (towards a neighbouring Sr)"}}}, "structure": {"cell": {"a": 6.413, "c": 6.235}, "sites": [["Ba", "2e", 0, 0.5, 0.5], ["Sr", "1a", 0, 0, 0], ["Ca", "1c", 0.5, 0.5, 0], ["Au", "1b", 0, 0, 0.5]], "relaxed_in": "r²SCAN", "starting_structure": "a calculated one from the Alexandria database"}, "ground_state": {"method": "r²SCAN", "program": "dft", "energy_above_hull_meV_per_atom": null, "magnetic_order": null}, "notes_on_the_results": {"notes": ["The parameters are for atoms at rest. Velocities are for the γ ray of 77.3 keV. The splitting has the sign of eQVzz, for the ground level's tabulated quadrupole moment Q of +547 mb (Stone, IAEA, INDC(NDS)-0833, 2021).", "At Au the isomer shift comes out as +9.11 mm/s.", "By Löwdin's projections in the DFT code, Au's d orbitals hold 9.68 electrons, and dxy + dx²−y² − (dxz + dyz)/2 − dz² is −0.01, with z along the axis of Vzz. These counts move charge from anions to cations, so they compare only between sites with like neighbours, and to about 0.03 electron. A positive imbalance makes Vzz more positive, but uneven p orbitals, which aren't counted, often outweigh it.", "The isomer shift is against a source in Pt, from the density at the nucleus by a straight line that is fitted to the measured shifts of 12 sites. It misses those by nearly a fifth of their range, so the shift isn't given as a value.", "The remaining notes are on the crystal's structure and ground state.", "We don't give the energy above the hull, which is in doubt."]}, "run_times": {"this_property": ["r²SCAN single point with electric field gradients (5 atoms, 1,458 k-points): 37 s on 4 vCPUs (Intel Xeon).", "r²SCAN single point with electric field gradients on a coarser k-mesh as a check (5 atoms, 686 k-points): 40 s on 4 vCPUs (Intel Xeon).", "r²SCAN single point (5 atoms, 360 k-points): 20 s on 4 vCPUs (Intel Xeon).", "Together these used 6.5 vCPU-minutes."]}}